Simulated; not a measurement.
{"subject": "InSb with Al on 3.12% of the In sites (4.5×10²⁰ cm⁻³)", "series": ["Dopants on 3.12% of the In sites of InSb (4.5×10²⁰ cm⁻³)", "Al on In in InSb"], "host": {"name": "InSb", "space_group": "F-43m", "conventional_vectors_ang": {"a": [6.521, 0.0, 0.0], "b": [0.0, 6.521, 0.0], "c": [0.0, 0.0, 6.521]}, "about": "Its lattice was relaxed beforehand in our DFT code, with r²SCAN+rVV10.", "conduction_edge_at": "Γ", "valence_edge_at": "Γ"}, "cell": {"about": "One neutral dopant in a periodic cell with the undoped lattice, so the dopants form an ordered array, all of them substitutional, with no pairs, clusters or compensating defects. It doesn't show whether so much can be dissolved, or how much of it would be active in a real sample. In particular, one neutral dopant can't form a negative DX centre by taking another's electron.", "formula": "In31Sb32Al", "nearest_dopants_apart_ang": 13.0, "vectors_ang": [[13.041, 0.0, 0.0], [0.0, 13.041, 0.0], [0.0, 0.0, 13.041]]}, "structure": {"method": "r²SCAN in VASP 6.6.1 (our patched build), on a k-mesh of 3×3×3, through Γ, with our own optimiser. PBEsol first relaxed 6 starts with no symmetry in a cell of 64 atoms: the dopant on its site, with its neighbours moved out or in, with a bond broken in either of two ways, and shaken. r²SCAN then relaxed the lowest few there, each with the symmetry that it nearly had, and the best once more with no symmetry and a bond stretched. A form with less symmetry is taken only if it's lower by about 0.03 eV. In r²SCAN, a dopant whose valence differs from the replaced atom's began with a moment, and unless one is given lost it, or was lower without it. A hybrid's own relaxation, which wasn't run, might trap a carrier that this leaves free.", "site": "In site, beside 4 Sb", "point_group": "-43m", "keeps_the_site's_symmetry": true, "dopant's_move_ang": 0.0, "bonds_ang": ["Sb 2.698", "Sb 2.698", "Sb 2.698", "Sb 2.698"], "the_replaced_atom's_bonds_ang": ["Sb 2.824", "Sb 2.824", "Sb 2.824", "Sb 2.824"], "atoms_near_the_dopant_ang": ["Al 0.000 0.000 0.000", "Sb -1.558 1.558 -1.558", "Sb -1.558 -1.558 1.558", "Sb 1.558 1.558 1.558", "Sb 1.558 -1.558 -1.558"]}, "lattice_strain": {"method": "r²SCAN in VASP 6.6.1 (our patched build): the doped cell's stress, less the undoped cell's and corrected for the plane waves' cutoff and the forces left on its atoms, over the host's stiffness. This is the strain that would free the cell, to first order, averaged over the dopant's orientations. It includes the free carriers' own effect. The bands below are at the undoped lattice, and the gap's further change is the undoped host's under this strain, in r²SCAN.", "known_error": "Against measured lattices, for 17 dopants in Si, Ge, diamond, GaAs, GaSb and two oxides, the median error in the strain over the dopants' density was 0.25 Å³, or 9%, with every sign right, which passed our check. In those oxides, Nb's in SrTiO₃ was 1% too large, and Sn's in In₂O₃ 37% too small. It has no layered host.", "mean_linear_strain_percent": -0.184, "linear_strain_over_the_dopants'_density_ang3": -4.09, "gap's_further_change_eV": 0.034}, "bands": {"method": "Each method is a self-consistent run in VASP 6.6.1 (our patched build) on the structure above, with a Gaussian smearing of 0.08 eV and no spin–orbit coupling. Our own script unfolds its orbitals by projecting them on the host's Bloch states. A doped cell's band edge is where most of the weight of the host's edge state has gone, so the dopant's own states may lie in the gap beyond it. Where the dopant splits degenerate states, an edge or valley is the mean of those that fold onto one k-point of the cell. Changes are from the same cell with no dopant, and an edge's own shift is against the mean potential at the cores of the host's atoms beyond the dopant's neighbours. A share on an atom is that of the weight within all the atoms' spheres. Carriers count as free where over half of their orbital (or 35%, if that gives a whole number of them) lies on the host's few states nearest the edge, or nearly all on its nearest dozen, and the edge itself holds some. Two filled orbitals that share one such state evenly count as one. The plane waves reach 330 eV, with the PAW files Al_GW, In_d_GW and Sb_GW. The array folds host states near the conduction edge onto each other, and the dopant's self-consistent potential mixes them. The scattering potential is the root-mean-square matrix element between those that first become nearly level, about 0.74 eV from the edge and 0.83 Å⁻¹ apart, times the cell's volume. Where a second band is nearly level at the same wavevector, the mean includes the element with it too, which may be zero by symmetry. In the Born approximation the rate of scattering between them goes as its square. It isn't a mobility, and says nothing of scattering between other states. It's left out where the dopant mixes them strongly with further levels.", "known_error": "For 11 isovalent dopants in tetrahedral hosts and In₂O₃, HSE06's change of gap, with the lattice free, always had the measured sign, and a median error of 0.02 eV, or 18% (15 to 34% in the meta-GGAs). It missed our check on the differences between one host's dopants. In our tests on F in ZnO and Al in Si, a cutoff of 620 eV with finer grids moved the meta-GGAs' change of gap, Fermi level and mass by at most 1%. For Al in 54 atoms of Si, a finer k-mesh moved HSE06's by 3%, 1% and under 1%. The array's shape matters. For 147 dopants in two shapes of cell, scaled to one concentration, r²SCAN's change of gap differed by a median of 0.012 eV (28% of it), and for one in ten by over 0.04 eV, or more than its own size. ", "HSE06, a screened hybrid": {"k_mesh": "2×2×2, shifted off Γ", "spin": "It was run without spin.", "outcome": "It gives no free carriers.", "undoped_gap_eV": 0.317, "gap_change_eV": 0.02, "conduction_edge": {"shift_eV": 0.004, "weight_kept_percent": 100, "on_the_dopant_percent": 1.1}, "valence_edge": {"shift_eV": -0.015, "weight_kept_percent": 99, "on_the_dopant_percent": 0.2}, "gap_between_the_cell's_filled_and_empty_bands_at_the_k_points_run_eV": 0.337, "conduction_band_at_the_level_that_one_electron_for_each_dopant_would_reach": {"slope_over_the_undoped_band's": 0.99, "at_each_pair_of_k_points": [0.99, 0.99], "with_only_the_seven_nearest_put_down_to_the_array": 0.99, "with_the_array's_own_slowing": 0.99, "weight_kept_percent": 99, "on_the_dopant_percent": 1.0, "mostly_in_its_shell": "s", "on_the_replaced_atom_when_undoped_percent": 1.7}, "scattering_potential_for_electrons_eV_ang3": 33.0}, "r²SCAN, a meta-GGA": {"k_mesh": "6×6×6, shifted off Γ", "spin": "It was run without spin.", "outcome": "It gives no free carriers.", "gap_change_eV": 0.024, "conduction_edge": {"shift_eV": 0.007, "weight_kept_percent": 100, "on_the_dopant_percent": 1.0}, "valence_edge": {"shift_eV": -0.017, "weight_kept_percent": 99, "on_the_dopant_percent": 0.2}, "conduction_band_at_the_level_that_one_electron_for_each_dopant_would_reach": {"slope_over_the_undoped_band's": 0.99, "at_each_pair_of_k_points": [0.99, 0.99], "with_only_the_seven_nearest_put_down_to_the_array": 0.99, "with_the_array's_own_slowing": 0.99, "weight_kept_percent": 99, "on_the_dopant_percent": 0.9, "mostly_in_its_shell": "s", "on_the_replaced_atom_when_undoped_percent": 1.7}, "scattering_potential_for_electrons_eV_ang3": 32.0}, "TASK, a meta-GGA made for band gaps": {"k_mesh": "6×6×6, shifted off Γ", "spin": "It was run without spin.", "outcome": "It gives no free carriers.", "gap_change_eV": 0.038, "conduction_edge": {"shift_eV": 0.02, "weight_kept_percent": 100, "on_the_dopant_percent": 1.0}, "valence_edge": {"shift_eV": -0.019, "weight_kept_percent": 99, "on_the_dopant_percent": 0.2}, "conduction_band_at_the_level_that_one_electron_for_each_dopant_would_reach": {"slope_over_the_undoped_band's": 0.99, "at_each_pair_of_k_points": [0.99, 0.99], "with_only_the_seven_nearest_put_down_to_the_array": 0.99, "with_the_array's_own_slowing": 0.98, "weight_kept_percent": 99, "on_the_dopant_percent": 0.8, "mostly_in_its_shell": "s", "on_the_replaced_atom_when_undoped_percent": 1.5}, "scattering_potential_for_electrons_eV_ang3": 32.0}, "LAK, a meta-GGA made for gaps and bonding": {"k_mesh": "6×6×6, shifted off Γ", "spin": "It was run without spin.", "outcome": "It gives no free carriers.", "gap_change_eV": 0.02, "conduction_edge": {"shift_eV": 0.004, "weight_kept_percent": 100, "on_the_dopant_percent": 1.1}, "valence_edge": {"shift_eV": -0.016, "weight_kept_percent": 99, "on_the_dopant_percent": 0.2}, "conduction_band_at_the_level_that_one_electron_for_each_dopant_would_reach": {"slope_over_the_undoped_band's": 0.99, "at_each_pair_of_k_points": [0.99, 0.99], "with_only_the_seven_nearest_put_down_to_the_array": 0.99, "with_the_array's_own_slowing": 0.99, "weight_kept_percent": 99, "on_the_dopant_percent": 1.1, "mostly_in_its_shell": "s", "on_the_replaced_atom_when_undoped_percent": 1.6}, "scattering_potential_for_electrons_eV_ang3": 31.0}}, "run_times": ["PBEsol relaxation of a doped cell in VASP, 6 runs (64 atoms): 304 to 537 s each on 8 vCPUs (AMD EPYC, Intel Xeon).", "r²SCAN relaxation of a doped cell in VASP, 2 runs (64 atoms): 479 to 2,489 s each on 32 vCPUs (AMD EPYC, Intel Xeon).", "r²SCAN stress of the doped cell in VASP (64 atoms): 1,195 s on 32 vCPUs (Intel Xeon).", "r²SCAN stress of the undoped cell in VASP (64 atoms): 1,483 s on 32 vCPUs (AMD EPYC).", "r²SCAN bands of the doped cell in VASP (64 atoms): 1,468 s on 32 vCPUs (AMD EPYC).", "r²SCAN bands of the undoped cell in VASP (64 atoms): 1,337 s on 32 vCPUs (AMD EPYC).", "TASK bands of the doped cell in VASP (64 atoms): 769 s on 32 vCPUs (AMD EPYC).", "TASK bands of the undoped cell in VASP (64 atoms): 1,021 s on 32 vCPUs (Intel Xeon).", "LAK bands of the doped cell in VASP (64 atoms): 948 s on 32 vCPUs (AMD EPYC).", "LAK bands of the undoped cell in VASP (64 atoms): 1,173 s on 32 vCPUs (AMD EPYC).", "HSE06 bands of the doped cell in VASP (64 atoms): 4,436 s on 32 vCPUs (Intel Xeon).", "HSE06 bands of the undoped cell in VASP (64 atoms): 4,522 s on 32 vCPUs (Intel Xeon)."]}